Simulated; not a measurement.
{"formula": "La5Sn3O", "space_group": "I4/mcm", "property": "electric field gradients and quadrupole couplings", "method": {"name": "r²SCAN", "program": "dft", "known_error": "In our tests on 74 crystals, none a known magnet or with a U, 83 quadrupole couplings lay typically 10% from the measured ones, but small ones can be far off, and in four salts with nearly degenerate d orbitals Fe's Mössbauer splittings were mostly 1.6 to 3 times too large."}, "notes": ["The gradients are for atoms at rest. Vzz is the tensor's principal value of largest size. A coupling is the size of eQVzz/h, for the isotope's tabulated quadrupole moment Q (Stone, IAEA, INDC(NDS)-0833, 2021). A site's number counts its element's sites in the structure's order.", "Spin–orbit coupling is left out, which can move the gradients at and beside Sn. In our tests it moved some heavy elements' by next to nothing, and Bi's in Bi₂Se₃ by over half.", "The gradients are those of the magnetic state, whose order, uneven filling of the orbitals or slight distortion can give a site a gradient or an asymmetry that the structure's symmetry forbids. Where it makes a site's atoms differ, the largest is given. An NQR line leaves out the hyperfine field of that order, which would split it."], "caution": "Some of these results are doubtful; see the notes after them.", "values": {"sites": {"La1": {"Vzz_1e21_V_per_m2": 12.7, "asymmetry": 0.0, "Vzz_axis": "along c (towards a neighbouring Sn)", "isotope": "139La", "quadrupole_coupling_size_MHz": 63.1, "highest_NQR_line_MHz": 13.5}, "La2": {"Vzz_1e21_V_per_m2": -15.5, "asymmetry": 0.22, "Vzz_axis": "towards a neighbouring O", "isotope": "139La", "quadrupole_coupling_size_MHz": 77.4, "highest_NQR_line_MHz": 16.5}, "Sn1": {"Vzz_1e21_V_per_m2": -1.53, "asymmetry": 0.0}, "Sn2": {"Vzz_1e21_V_per_m2": 10.4, "asymmetry": 0.28}, "O": {"Vzz_1e21_V_per_m2": -0.23, "asymmetry": 0.0, "isotope": "17O", "quadrupole_coupling_size_MHz": 0.14, "highest_NQR_line_MHz": 0.042}}}, "structure": {"cell": {"a": 8.719, "c": 14.607}, "sites": [["La", "4c", 0, 0, 0], ["La", "16l", 0.1521, 0.6521, 0.1498], ["Sn", "4a", 0, 0, 0.25], ["Sn", "8h", 0.3571, 0.8571, 0], ["O", "4b", 0, 0.5, 0.25]], "relaxed_in": "r²SCAN", "starting_structure": "a guess, made by putting other elements into another crystal's structure, and relaxing or resizing it with learned potentials"}, "ground_state": {"method": "r²SCAN", "program": "dft", "energy_above_hull_meV_per_atom": 0, "magnetic_order": "ferromagnetic"}, "notes_on_the_results": {"notes": ["At Sn1, Sn2 and O, a coarser mesh of k-points may change the gradient by up to a quarter, or by 0.04 × 10²¹ V/m² where it is small.", "The remaining notes are on the crystal's structure and ground state.", "DFT often gives a metal weak moments that the real one lacks, so this one's may not be real."]}, "run_times": {"this_property": ["r²SCAN single point with electric field gradients, 2 runs (18 atoms, spin-polarised): 57 s (200 k-points) and 99 s (432 k-points) on 16 vCPUs (AMD EPYC)."]}}